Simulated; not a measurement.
{"formula": "In7AlAs8", "space_group": "F-43m", "property": "point defect", "of": {"defect": "Al on In's site", "site": ["In", "4a", 0, 0, 0]}, "method": {"name": "r²SCAN+rVV10 supercell at one k-point, searched from several starting structures in PBEsol, corrected for its size, and set against HSE06's band edges", "program": "VASP 6.6.1, with our DFT code for the band edges and the permittivity, and pydefect 0.10.1 for the correction", "known_error": "This sort of defect wasn't checked systematically, but donors' levels deeper than 0.1 eV were 0.4 eV from measured ones on average, and anion vacancies' 0.6 eV; formation energies were 0.5 eV off for Schottky and Frenkel pairs, nearly all in halides, and a like calculation of neutral oxygen vacancies was 0.8 eV off."}, "notes": ["An electron that might trap itself beside it wasn't sought. Only the nearest neighbours are listed, so longer bonds may be left out."], "caution": "The crystal's structure or ground state is in some doubt; see the notes after the results.", "values": {"host_band_gap_eV": 0.69, "stable_charges": [0], "transition_levels": [], "formation_energy_with_fermi_level_at_valence_band_top_eV": {"0": -0.04}, "formation_energy_with_fermi_level_in_mid_gap_eV": -0.04, "growth_for_these_energies": {"favours_the_defect": "most", "chemical_potentials_from_elements_at_0_K_eV": {"Al": -0.5, "In": 0.0}, "in_equilibrium_with": ["the phases into which the crystal would decompose, in its place", "solid InAlAs₂ from Alexandria"]}}, "structure": {"cell": {"a": 12.055}, "sites": [["In", "4a", 0, 0, 0], ["In", "24g", 0.0007, 0.25, 0.25], ["Al", "4b", 0.5, 0.5, 0.5], ["As", "16e", 0.3804, 0.3804, 0.3804], ["As", "16e", 0.875, 0.875, 0.875]], "relaxed_in": "r²SCAN+rVV10", "starting_structure": "an ordered model of a disordered alloy, made by putting other elements into a structure from the Materials Project or the Crystallography Open Database and relaxing it with the learned potential PET-OMat"}, "ground_state": {"method": "r²SCAN+rVV10", "program": "our DFT code", "energy_above_hull_meV_per_atom": 8, "magnetic_order": "none"}, "notes_on_the_results": {"notes": ["Charges from +2 to −2 were calculated, in a supercell of 64 atoms whose images lie 12.1 Å apart. There, at one mean-value k-point, away from Γ, VASP relaxed 13 defect structures with PBEsol, and then, with r²SCAN+rVV10, the best at each charge that the defect held. A relaxation stops, often at its first step in the second functional, once it is predicted to gain under 4 meV more in the first or 8 meV in the second, and that gain is counted. One that runs out of steps may have up to 50 meV left. The size correction (after Kumagai and Oba) uses a static permittivity of 13.7, from our DFT code's perturbation theory with r²SCAN. That functional gives this crystal a direct gap of only 0.43 eV, so the permittivity is a rough one, from a coarse k-mesh that avoids the points of high symmetry. Of two sites it is on the one that is lowest at a charge of 0, by 0.12 eV in PBEsol. Its other charges were started only there, and on another site its levels may differ.", "Aligned by the mean electrostatic potential, HSE06's valence-band top lies 0.15 eV below r²SCAN+rVV10's, and its conduction-band bottom 0.14 eV above r²SCAN+rVV10's, whose gap is 0.40 eV with the supercell's settings. Unless it is said below, a deep level stays put while those edges move, so its depth changes by that edge's shift.", "The defect is neutral at every Fermi level, with no level in the gap.", "At a charge of 0, it has 4 As at 2.46 Å, where In had 4 As at 2.61 Å.", "These energies put the crystal 8 meV per atom above its competing phases of other formulas, which is within the functional's error, so it is taken as level with them, which narrows the chemical potentials' range or fixes them.", "When neutral it costs about nothing, so it mixes freely with the host.", "The remaining notes are on the crystal's structure and ground state.", "In r²SCAN+rVV10, a gap as narrow as this crystal's is often half the real one, or less."]}, "run_times": {"this_property": ["Our DFT code, r²SCAN single point, 2 runs (16 atoms): 6 s (3×3×3 k-mesh) and 12 s (5×5×5 k-mesh) on 4 vCPUs (AMD EPYC).", "Our DFT code, r²SCAN single point with band energies (16 atoms, 4×4×4 k-mesh, bands at 32 k-points): 15 s on 16 vCPUs (AMD EPYC).", "Our DFT code, r²SCAN single point with band energies, 2 runs (16 atoms, 4×4×4 k-mesh): 10 s (bands at 2 k-points) and 15 s (bands at 4 k-points) on 4 vCPUs (AMD EPYC).", "Our DFT code, HSE06 single point (16 atoms, 4×4×4 k-mesh): 91 s on 16 vCPUs (AMD EPYC).", "Our DFT code, r²SCAN DFPT permittivity and Born charges with their ground state (16 atoms, 3×3×3 k-mesh): 1.9 min on 16 vCPUs (AMD EPYC).", "Our DFT code, r²SCAN DFPT Γ-point phonons with their ground state (16 atoms, 3×3×3 k-mesh): 11 min on 16 vCPUs (AMD EPYC).", "pydefect, finite-size charge corrections, 11 runs: 2 to 3 s each on 4 vCPUs, summing to 28 s.", "Its runs, timed or not, include those on the perfect crystal, and any on an element, but not those behind its hull of competing phases."]}}